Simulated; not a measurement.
{"formula": "Ba2PdPtAu6", "space_group": "C2/m", "property": "optical response and colour of a metal", "method": {"name": "r²SCAN", "program": "dft", "known_error": "In our tests on 21 metals, its reflectance near 633 nm missed the measured one by 4 percentage points in the median, but by 19 to 28 in copper, TiN and AuAl₂, and in an earlier test by 38 in VN."}, "notes": ["The spectrum is that of independent particles, without local fields or spin–orbit coupling. The free electrons' damping isn't calculated, but taken as 0.1 eV. The transitions between bands are smeared by 0.1 eV, and their lifetimes, which would smooth peaks and dips, are left out.", "A reflectance is a flat surface's at normal incidence, and the colour is that of its mirror reflection in daylight. They and ε are means over polarisations. The film is free-standing and has that mean ε, and the sunlight is AM1.5G. The sphere is far smaller than the wavelength, and a value for a range is a mean over photon energy.", "r²SCAN puts the filled d bands of Au too high, so any transitions from them begin too low, in a true metal by some tenths of an eV.", "The lowest plasmon is taken as the first energy at which ε₁ rises through zero with an ε₂ under 2, or under 5 if that zero is sharp."], "structure": {"cell": {"a": 13.261, "b": 5.53, "c": 9.41, "beta": 134.9}, "sites": [["Ba", "4i", 0.4564, 0, 0.2084], ["Pd", "2a", 0, 0, 0], ["Pt", "2c", 0, 0, 0.5], ["Au", "4i", 0.1375, 0, 0.3865], ["Au", "8j", 0.2496, 0.2503, 0.7363]], "relaxed_in": "r²SCAN", "starting_structure": "a calculated one from the Alexandria database"}, "values": {"unscreened_plasma_energy_of_free_electrons_eV": 3.66, "least_unscreened_plasma_energy_over_polarisations_eV": 3.15, "polarisation_of_plasmon_and_onset": "in the direction in which the crystal conducts best", "lowest_plasmon_eV": null, "interband_onset_eV": null, "reflectance_percent": {"450 nm": 52, "550 nm": 50, "633 nm": 48, "650 nm": 49}, "permittivity_at_633_nm": {"ε1": 3.3, "ε2": 18}, "interband_ε2": {"0.5 eV": 25, "0.75 eV": 20, "1 eV": 13, "1.25 eV": 13, "1.5 eV": 15, "2 eV": 18, "3 eV": 9.2, "5 eV": 4.5}, "colour_CIELAB": {"L*": 76, "a*": -2, "b*": -1, "C*": 3}, "sunlight_absorbed_by_an_opaque_piece_percent": 50, "daylight_through_a_10_nm_film_percent": 25, "width_of_hyperbolic_range_eV": 0.0, "absorption_of_a_small_sphere_in_water_um2_per_um3": {"400 to 700 nm": 18, "700 to 1350 nm": 6.9}, "mean_interband_ε2_from_800_to_2500_nm": 16}, "ground_state": {"method": "r²SCAN", "program": "dft", "energy_above_hull_meV_per_atom": 36, "magnetic_order": "none"}, "notes_on_the_results": {"notes": ["The free electrons' plasma energy is 3.66 eV (4.0 along b, 3.8 at 17° from a and 3.2 at 28° from c). The plasmon is given for light polarised in the direction in which the crystal conducts best. That polarisation's ε₁ first rises through zero at 0.90 eV, but with an ε₂ of 13 that is too damped to count as a plasmon. That polarisation has no plasmon up to 23 eV.", "Up to 8 eV, the mean ε₂ of the transitions between bands has a local peak of 20 at 1.8 eV. For light polarised in the direction in which the crystal conducts best, the ε₂ of the transitions between bands is already over 1 at 0.3 eV, the lowest energy that is looked at, so no onset is given.", "At 633 nm, by axis, ε is 2.0 + 16i at 10° from a, 3.5 + 17i nearly perpendicular to the ab plane and 4.3 + 21i along b. Depending on the polarisation, the reflectance runs from 40 to 54%, a contrast of 13 points by the unrounded values.", "The absorption of a small sphere of it in water has no strong, clear peak between 0.5 and 5 eV, but rises to 70 μm² per μm³ by 5 eV. The sphere's plasmon needs ε₁ near −3.5 and a small ε₂.", "From 4.57 eV to 8 eV, the highest that is looked at, ε₁ is negative for one polarisation and positive for another, and that is the widest of several such stretches. But to count as hyperbolic it has to be larger in size than ε₂ in both, and no such range is 0.05 eV wide. Within that stretch it comes nearest at 6.60 eV, where ε is −1.3 + 3.7i along b and 0.86 + 3.6i nearly perpendicular to the bc plane."]}, "run_times": {"this_property": ["r²SCAN single point with independent-particle optics (10 atoms, 256 k-points, 128-point k-mesh for the optics, 174 bands, k·p interpolation between the k-points): 63 s on 16 vCPUs (AMD EPYC)."]}}